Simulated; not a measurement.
{"formula": "V5Ru6Rh", "space_group": "Immm", "property": "optical response and colour of a metal", "method": {"name": "r²SCAN", "program": "dft", "known_error": "In our tests on 21 metals, its reflectance near 633 nm missed the measured one by 4 percentage points in the median, but by 19 to 28 in copper, TiN and AuAl₂, and in an earlier test by 38 in VN."}, "notes": ["The spectrum is that of independent particles, without local fields or spin–orbit coupling. The free electrons' damping isn't calculated, but taken as 0.1 eV. The transitions between bands are smeared by 0.1 eV, and their lifetimes, which would smooth peaks and dips, are left out.", "A reflectance is a flat surface's at normal incidence, and the colour is that of its mirror reflection in daylight. They and ε are means over polarisations. The film is free-standing and has that mean ε, and the sunlight is AM1.5G. The sphere is far smaller than the wavelength, and a value for a range is a mean over photon energy.", "The lowest plasmon is taken as the first energy at which ε₁ rises through zero with an ε₂ under 2, or under 5 if that zero is sharp. The strongest peak of energy loss can lie far higher. Over 8 eV ε₁ often grazes zero, so the plasmon can be many eV wide, and another zero could have counted. Its energy hasn't been tested against measurement."], "values": {"unscreened_plasma_energy_of_free_electrons_eV": 3.18, "least_unscreened_plasma_energy_over_polarisations_eV": 2.83, "polarisation_of_plasmon_and_onset": "along a", "lowest_plasmon_eV": 10.92, "interband_onset_eV": null, "reflectance_percent": {"450 nm": 68, "550 nm": 66, "633 nm": 65, "650 nm": 65}, "permittivity_at_633_nm": {"ε1": 9.1, "ε2": 51}, "interband_ε2": {"0.5 eV": 89, "0.75 eV": 62, "1 eV": 53, "1.25 eV": 48, "1.5 eV": 49, "2 eV": 50, "3 eV": 36, "5 eV": 10}, "colour_CIELAB": {"L*": 85, "a*": 1, "b*": -2, "C*": 2}, "sunlight_absorbed_by_an_opaque_piece_percent": 34, "daylight_through_a_10_nm_film_percent": 7, "width_of_hyperbolic_range_eV": 0.0, "absorption_of_a_small_sphere_in_water_um2_per_um3": {"400 to 700 nm": 5.8, "700 to 1350 nm": 2.4}, "mean_interband_ε2_from_800_to_2500_nm": 57}, "structure": {"cell": {"a": 4.063, "b": 6.551, "c": 12.147}, "sites": [["V", "2a", 0, 0, 0], ["V", "4i", 0, 0, 0.358], ["V", "4j", 0.5, 0, 0.1847], ["Ru", "4h", 0, 0.2831, 0.5], ["Ru", "8l", 0, 0.228, 0.1694], ["Rh", "2d", 0.5, 0, 0.5]], "relaxed_in": "r²SCAN", "starting_structure": "a calculated one from the Alexandria database"}, "ground_state": {"method": "r²SCAN", "program": "dft", "energy_above_hull_meV_per_atom": 49, "magnetic_order": "none"}, "notes_on_the_results": {"notes": ["The free electrons' plasma energy is 3.18 eV (3.8 along a, 2.8 along b and 2.8 along c). The plasmon is given for light polarised along a, where the crystal conducts best. That polarisation's ε₁ first rises through zero at 0.91 eV, but with an ε₂ of 54 that is too damped to count as a plasmon. The lowest zero that is sharp, or has little loss, is the plasmon at 10.92 eV.", "For light polarised along a, the ε₂ of the transitions between bands is already over 1 at 0.3 eV, the lowest energy that is looked at, so no onset is given. A clear window, in which it stays under 1 just above the plasmon, is looked for only where the plasmon lies under 5 eV.", "At 633 nm, depending on the polarisation, it reflects 64% along a, 66% along b and 66% along c, a contrast of 2 points.", "The absorption of a small sphere of it in water has no strong, clear peak between 0.5 and 5 eV, but rises to 36 μm² per μm³ by 5 eV. The sphere's plasmon needs ε₁ near −3.5 and a small ε₂.", "From 0.31 eV to 0.91 eV, ε₁ is negative for one polarisation and positive for another, and that is the widest of several such stretches. But to count as hyperbolic it has to be larger in size than ε₂ in both, and no such range is 0.05 eV wide. Within that stretch it comes nearest at 0.61 eV, where ε is −27 + 78i along a, 23 + 66i along b and 19 + 79i along c."]}, "run_times": {"this_property": ["r²SCAN single point with independent-particle optics (12 atoms, 432 k-points, 201 bands, k·p interpolation between the k-points): 3.9 min on 4 vCPUs (AMD EPYC)."]}}